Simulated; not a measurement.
{"formula": "C4H8BNaO4", "space_group": "C2/c", "property": "quasiparticle band gap", "method": {"name": "G₀W₀ from r²SCAN, without phonons or spin–orbit coupling", "program": "dft", "known_error": "In our tests on 11 crystals to which it gave over 7 eV, G₀W₀ from r²SCAN missed the measured band gap by 0.45 eV on average and by up to 0.9, and was too wide in all five oxides and too narrow in three of four fluorides."}, "notes": ["Excitons absorb light below this gap: by some tens of meV in a covalent semiconductor, by up to several tenths of an eV in an oxide, and by 1 to 4 eV where molecular ions or separate groups, such as NO₂⁻ or VO₄³⁻, hold them.", "The DFT code gives the quasiparticle levels, and our own scripts extrapolate them in plane waves and k-points and interpolate them onto a denser mesh of k-points.", "Coordinates of k are in the reciprocal axes of the conventional cell."], "caution": "Some of these results are doubtful; see the notes after them.", "structure": {"cell": {"a": 7.892, "b": 14.244, "c": 5.694, "beta": 104.48}, "sites": [["Na", "4e", 0, 0.0821, 0.25], ["H", "8f", 0.1009, 0.4041, 0.9444], ["H", "8f", 0.1439, 0.3209, 0.4002], ["H", "8f", 0.1512, 0.4722, 0.215], ["H", "8f", 0.1975, 0.2621, 0.1554], ["B", "4e", 0, 0.8806, 0.25], ["C", "8f", 0.1964, 0.4145, 0.1186], ["C", "8f", 0.2254, 0.3247, 0.2712], ["O", "8f", 0.0954, 0.1719, 0.603], ["O", "8f", 0.1366, 0.0633, 0.9192]], "relaxed_in": "r²SCAN+rVV10", "starting_structure": "a measured one from the Crystallography Open Database"}, "values": {"band_gap_eV": 8.25, "gap_type": "direct, or nearly so", "valence_top_at": "Γ", "conduction_bottom_at": "Γ", "least_direct_gap_eV": 8.25, "numerical_error_eV": 0.11, "quasiparticle_weight_at_valence_top": 0.83, "quasiparticle_weight_at_conduction_bottom": 0.88, "gap_between_the_same_states_in_r²SCAN_eV": 5.02, "gap_between_the_same_states_with_bare_exchange_eV": 14.3}, "ground_state": {"method": "r²SCAN+rVV10", "program": "dft", "energy_above_hull_meV_per_atom": 188, "band_gap_eV": 4.9, "magnetic_order": "none"}, "notes_on_the_results": {"notes": ["G₀W₀ starts from r²SCAN without rVV10, whose gap on this structure is 5.02 eV.", "Other k-points, in another valley or along a flat band, lie so near an edge in energy that whether the gap is direct is too close to tell. Taken at face value, the valence band is 0.04 eV lower at the zone-boundary point k = (0, 1, 0) than at Γ.", "On 24 k-points, with the screening and the empty bands cut off at 100 eV, G₀W₀'s gap is an unconverged 7.53 eV. Extrapolating the mesh, from 9 and 24 points, changes that by 0.00 eV. Extrapolating the basis, by runs with harder PAW files and cutoffs of up to 260 eV on a coarser mesh, and by a remainder that is fitted to higher cutoffs in small cells, changes it by +0.71 eV. The numerical error is about ±0.11 eV, mostly from the basis.", "Leaving out phonons usually makes so wide a gap wider than the real one, but G₀W₀ itself can fall short here, and the two errors then partly cancel: against measured gaps with the phonons' narrowing removed, G₀W₀ from r²SCAN was 0.3 eV too narrow in MgO and 0.9 in LiF."]}, "run_times": {"this_property": ["G₀W₀@r²SCAN quasiparticle energies with their ground state, 4 runs (36 atoms): from 17 s (2 k-points, 764 bands, 100 eV screening cutoff) to 64 s (2 k-points, 1,551 bands, 165 eV screening cutoff) on 4 vCPUs (Intel Xeon), summing to 2.7 min.", "G₀W₀@r²SCAN quasiparticle energies with their ground state, 2 runs (36 atoms): 16 s (24 k-points, 764 bands, 100 eV screening cutoff) and 29 s (2 k-points, 3,010 bands, 260 eV screening cutoff) on 16 vCPUs (AMD EPYC).", "r²SCAN+rVV10 single point with band energies (36 atoms, 36 k-points, bands at 9 k-points): 7 s on 16 vCPUs (Intel Xeon).", "Together these used 25 vCPU-minutes."]}}